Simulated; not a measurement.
{"formula": "ScSbO4", "space_group": "Cmmm", "property": "elastic stiffness", "method": {"name": "r²SCAN, from the stresses under strains of about 1% with the atoms relaxed, at 0 K", "program": "dft", "known_error": "In our tests of r²SCAN on semiconductors and insulators without moments, the bulk modulus was typically 6% from the measured one (167 crystals), and the shear modulus 4%, mostly too high (57)."}, "notes": ["The constants are the independent ones, in Voigt's notation, with x along a and y in the plane of a and b.", "The first three moduli are a polycrystal's, as Hill's means of Reuss's and Voigt's bounds, and they give the sound speeds and the Debye temperature. The hydrostatic bulk modulus is a single crystal's, in the limit of zero pressure. The minimum conductivity is Cahill's estimate of what vibrations alone would carry in the same solid fully disordered, at high temperature, and isn't the crystal's.", "An elastically stable crystal can still have unstable vibrations.", "The values leave out spin–orbit coupling.", "The remaining notes are on the crystal's structure and ground state.", "The gap in r²SCAN is typically 20 to 30% too narrow, by our tests."], "values": {"bulk_modulus_GPa": 193, "shear_modulus_GPa": 100, "young_modulus_GPa": 256, "poisson_ratio": 0.28, "elastically_stable": true, "elastic_constants_GPa": {"C11": 482, "C12": 15.9, "C13": 155, "C22": 326, "C23": 107, "C33": 427, "C44": 80.4, "C55": 135, "C66": 39.7}, "density_g_per_cm3": 5.38, "hydrostatic_bulk_modulus_GPa": 186, "bulk_modulus_bounds_GPa": [186, 199], "shear_modulus_bounds_GPa": [85.3, 115], "universal_anisotropy_index": 1.8, "bulk_over_shear_modulus": 1.92, "young_moduli_along_x_y_z_GPa": [424, 298, 346], "linear_compressibilities_along_x_y_z_per_TPa": [1.64, 2.63, 1.09], "longitudinal_sound_speed_km_per_s": 7.78, "transverse_sound_speed_km_per_s": 4.31, "mean_sound_speed_km_per_s": 4.8, "debye_temperature_K": 627, "minimum_lattice_thermal_conductivity_W_per_m_K": 1.8}, "structure": {"cell": {"a": 6.598, "b": 6.88, "c": 3.136}, "sites": [["Sc", "2a", 0, 0, 0], ["Sb", "2c", 0.5, 0, 0.5], ["O", "4h", 0.205, 0, 0.5], ["O", "4i", 0, 0.3129, 0]], "relaxed_in": "r²SCAN", "starting_structure": "a calculated one, made by putting other elements into a structure from the Materials Project or the Crystallography Open Database and relaxing it with the learned potential PET-OMat"}, "ground_state": {"method": "r²SCAN", "program": "dft", "energy_above_hull_meV_per_atom": 0, "magnetic_order": "none"}, "run_times": {"this_property": ["r²SCAN relaxation in a fixed cell for the elastic constants, 5 runs (6 atoms, 252 k-points): from 6 s (1 step) to 14 s (4 steps) on 4 vCPUs (Intel Xeon), summing to 54 s.", "r²SCAN relaxation in a fixed cell for the elastic constants, 2 runs (6 atoms, 252 k-points, 4 steps): 3 s each on one H100 GPU.", "Together these used 3.6 vCPU-minutes and 6 s of an H100."]}}